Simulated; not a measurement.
{"formula": "Sc5Ir4Au", "space_group": "P4/mmm", "property": "optical response and colour of a metal", "method": {"name": "r²SCAN", "program": "dft", "known_error": "In our tests on 21 metals, its reflectance near 633 nm missed the measured one by 4 percentage points in the median, but by 19 to 28 in copper, TiN and AuAl₂, and in an earlier test by 38 in VN."}, "notes": ["The spectrum is that of independent particles, without local fields or spin–orbit coupling. The free electrons' damping isn't calculated, but taken as 0.1 eV. The transitions between bands are smeared by 0.1 eV, and their lifetimes, which would smooth peaks and dips, are left out.", "A reflectance is a flat surface's at normal incidence, and the colour is that of its mirror reflection in daylight. They and ε are means over polarisations. The film is free-standing and has that mean ε, and the sunlight is AM1.5G. The sphere is far smaller than the wavelength, and a value for a range is a mean over photon energy. The dip is the lowest clear local minimum from 390 to 750 nm, and its place is only rough.", "The lowest plasmon is taken as the first energy at which ε₁ rises through zero with an ε₂ under 2, or under 5 if that zero is sharp. The strongest peak of energy loss can lie far higher. Over 8 eV ε₁ often grazes zero, so the plasmon can be many eV wide, and another zero could have counted. Its energy hasn't been tested against measurement."], "structure": {"cell": {"a": 3.177, "c": 16.975}, "sites": [["Sc", "1a", 0, 0, 0], ["Sc", "2g", 0, 0, 0.1931], ["Sc", "2g", 0, 0, 0.3878], ["Ir", "2h", 0.5, 0.5, 0.0968], ["Ir", "2h", 0.5, 0.5, 0.2921], ["Au", "1d", 0.5, 0.5, 0.5]], "relaxed_in": "r²SCAN", "starting_structure": "a calculated one from the Alexandria database"}, "values": {"unscreened_plasma_energy_of_free_electrons_eV": 4.46, "least_unscreened_plasma_energy_over_polarisations_eV": 4.3, "polarisation_of_plasmon_and_onset": "none, as they are those of the mean ε", "lowest_plasmon_eV": 12.4, "interband_onset_eV": null, "reflectance_percent": {"450 nm": 31, "550 nm": 52, "633 nm": 64, "650 nm": 66}, "permittivity_at_633_nm": {"ε1": -8.6, "ε2": 11}, "dip_in_reflectance": {"wavelength_nm": 400, "reflectance_percent": 30}, "interband_ε2": {"0.5 eV": 50, "0.75 eV": 70, "1 eV": 63, "1.25 eV": 39, "1.5 eV": 23, "2 eV": 10, "3 eV": 7.4, "5 eV": 17}, "plasmonic_quality_−ε1/ε2_at_633_nm": 0.77, "colour_CIELAB": {"L*": 77, "a*": 5, "b*": 23, "C*": 23}, "sunlight_absorbed_by_an_opaque_piece_percent": 38, "daylight_through_a_10_nm_film_percent": 43, "width_of_hyperbolic_range_eV": 0.0, "absorption_of_a_small_sphere_in_water_um2_per_um3": {"400 to 700 nm": 23, "700 to 1350 nm": 3.9}, "mean_interband_ε2_from_800_to_2500_nm": 51}, "ground_state": {"method": "r²SCAN", "program": "dft", "energy_above_hull_meV_per_atom": 0, "magnetic_order": "none"}, "notes_on_the_results": {"notes": ["The free electrons' plasma energy is 4.46 eV (4.3 across c and 4.8 along c). The mean ε₁ first rises through zero at 0.61 eV, but with an ε₂ of 65 that is too damped to count as a plasmon. The lowest zero that is sharp, or has little loss, is the plasmon at 12.40 eV.", "Up to 8 eV, the mean ε₂ of the transitions between bands has local peaks of 69 at 0.8 eV and 18 at 4.7 eV. It is already over 1 at 0.3 eV, the lowest energy that is looked at, so no onset is given. A clear window, in which it stays under 1 just above the plasmon, is looked for only where the plasmon lies under 5 eV.", "At 633 nm, by axis, ε is −6.6 + 12i across c and −13 + 8.7i along c. Depending on the polarisation, it reflects 59% across c and 75% along c, a contrast of 16 points.", "Between 0.5 and 5 eV, a small sphere of it in water absorbs with its most prominent peak at 2.36 eV, where its cross-section for each volume is 33 μm² per μm³ and ε is −3.3 + 5.2i for the polarisation that absorbs most. The sphere's plasmon needs ε₁ near −3.5 and a small ε₂.", "From 0.56 eV to 0.78 eV, ε₁ is negative for one polarisation and positive for another, and that is the widest of several such stretches. But to count as hyperbolic it has to be larger in size than ε₂ in both, and no such range is 0.05 eV wide. Within that stretch it comes nearest at 0.59 eV, where ε is −9.5 + 66i across c and 12 + 61i along c."]}, "run_times": {"this_property": ["r²SCAN single point with independent-particle optics (10 atoms, 392 k-points, 168 bands, k·p interpolation between the k-points): 2.9 min on 4 vCPUs (AMD EPYC)."]}}